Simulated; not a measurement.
{"formula": "La5YS6", "space_group": "C2/m", "property": "orbital make-up of the electronic states", "method": {"name": "r²SCAN, with Löwdin's projections of the states", "program": "our DFT code", "known_error": "In our tests on 61 crystals, our DFT code and VASP agreed within 0.05 eV on a centre and 1 point on a share nine times in ten, but another choice of orbitals often changes a share by 10 to 60% of itself, and typically moves a centre by 0.1 eV, or by 0.3 for an early metal's d and 0.7 for a metal's p."}, "notes": ["Our DFT code projects the states on free atoms' orbitals, made orthogonal by Löwdin's method, and our own script averages over energy, so counts and shares are approximate.", "A shell's centre is the mean energy of the middle 80% of its filled states, over all its element's atoms, and its marks are the means around their 10% and 90% points. Its count includes its share of the bonds, so a formally empty shell has one too.", "Energies are from the Fermi level, and states are counted down to −12 eV, or −17 for La 5d, Y 4d and S 3p. A shell may have gaps between its marks, so its centre is a mean and needn't be a level. Weight in a distant band can pull a mark far out, and the centre too.", "Densities of states are of both spins, and are converged to about 5%, except beside narrow peaks and in dips. Those at the Fermi level are averaged over about 0.1 eV, so beside a steep edge they take in its tail.", "The rest of the states lies in shells that aren't named, such as most elements' outer s, or in no orbital, as between the atoms. Most metals' empty p shells aren't projected on, so their neighbours' counts and shares take in part of that weight.", "The d shells of La and Y are wide enough to take in part of the neighbours' states, so their weight in the filled states and at the Fermi level can be too high.", "The f shell of La is empty in the free atom, so its count is mixed in from other states, and its weight in the filled states and at the Fermi level depends much on the projection."], "structure": {"cell": {"a": 7.141, "b": 12.365, "c": 7.14, "beta": 109.51}, "sites": [["La", "2a", 0, 0, 0], ["La", "4g", 0, 0.3298, 0], ["La", "4h", 0, 0.1662, 0.5], ["Y", "2d", 0, 0.5, 0.5], ["S", "4i", 0.2607, 0, 0.745], ["S", "8j", 0.2408, 0.3392, 0.7409]], "relaxed_in": "r²SCAN", "starting_structure": "a calculated one from the Alexandria database"}, "values": {"filled_shells": {"La 5d": {"electrons_per_atom": 2.1, "centre_eV": null, "lower_mark_eV": null, "upper_mark_eV": -0.3}, "La 4f": {"electrons_per_atom": 0.2, "centre_eV": -2.44, "lower_mark_eV": -5.1, "upper_mark_eV": -0.1}, "Y 4d": {"electrons_per_atom": 1.9, "centre_eV": null, "lower_mark_eV": null, "upper_mark_eV": -0.3}, "S 3p": {"electrons_per_atom": 4.5, "centre_eV": -4.78, "lower_mark_eV": -5.7, "upper_mark_eV": -4.1}}, "states_at_the_fermi_level_per_eV_per_atom": 0.59, "mean_states_per_eV_per_atom_in_ranges_from_the_fermi_level": {"−1.5 to 0 eV": 0.31, "−0.3 to 0 eV": 0.48, "0 to 0.3 eV": 0.59, "0 to 1.5 eV": 0.88}, "shares_at_the_fermi_level_percent": {"La 5d": 61, "La 4f": 16, "Y 4d": 11, "S 3p": 6, "the rest": 6}, "states_at_the_fermi_level_per_eV_per_atom_of_its_element": {"La 5d": 0.86, "La 4f": 0.22, "Y 4d": 0.77, "S 3p": 0.068}}, "ground_state": {"method": "r²SCAN", "program": "our DFT code", "energy_above_hull_meV_per_atom": 8, "magnetic_order": "none"}, "notes_on_the_results": {"notes": ["Part of La 5d lies far down, among the s bands, which pull its lower mark down to −9.9 eV, and can pull its centre too, which comes out at −3.44 eV, so neither is given as a value.", "Part of Y 4d lies far down, among the s bands, which pull its lower mark down to −10.1 eV, and can pull its centre too, which comes out at −3.79 eV, so neither is given as a value.", "Within 1.5 eV of the Fermi level the density of states, per eV and atom and averaged over about 0.1 eV, is highest (2.66) at the upper end of that range. Within 1.5 eV of the Fermi level it is lowest (0.14) at the lower end of that range."]}, "run_times": {"this_property": ["Our DFT code, r²SCAN single point with density of states (12 atoms, 6×6×6 k-mesh, 1,210-point k-mesh for the density of states): 49 s on 16 vCPUs (AMD EPYC)."]}}